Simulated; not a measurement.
{"formula": "BaSr2Pd9", "space_group": "R-3m", "property": "electric field gradients and quadrupole couplings", "method": {"name": "r²SCAN", "program": "our DFT code", "known_error": "In our tests on 74 crystals, 83 quadrupole couplings of various elements lay typically 10% from the measured ones, and within 25% four times in five, though small ones can be far off."}, "notes": ["The gradients are for atoms at rest. Vzz is the tensor's principal value of largest size. A coupling is the size of eQVzz/h, for the isotope's tabulated quadrupole moment Q (Stone, IAEA, INDC(NDS)-0833, 2021). A site's number counts its element's sites in the structure's order."], "caution": "Some of these results are doubtful; see the notes after them.", "values": {"sites": {"Ba": {"Vzz_1e21_V_per_m2": 10.5, "asymmetry": 0.0, "Vzz_axis": "along c", "isotope": "137Ba", "quadrupole_coupling_size_MHz": 60.2, "highest_NQR_line_MHz": 30.1}, "Sr": {"Vzz_1e21_V_per_m2": 1.38, "asymmetry": 0.0, "isotope": "87Sr", "quadrupole_coupling_size_MHz": 10.2, "highest_NQR_line_MHz": 1.7}, "Pd1": {"Vzz_1e21_V_per_m2": -8.06, "asymmetry": 0.0, "isotope": "105Pd", "quadrupole_coupling_size_MHz": 129, "highest_NQR_line_MHz": 38.6}, "Pd2": {"Vzz_1e21_V_per_m2": -6.0, "asymmetry": 0.0, "isotope": "105Pd", "quadrupole_coupling_size_MHz": 95.8, "highest_NQR_line_MHz": 28.7}, "Pd3": {"Vzz_1e21_V_per_m2": -7.87, "asymmetry": 0.57, "isotope": "105Pd", "quadrupole_coupling_size_MHz": 126, "highest_NQR_line_MHz": 35.6}}}, "structure": {"cell": {"a": 5.518, "c": 26.879}, "sites": [["Ba", "3a", 0, 0, 0], ["Sr", "6c", 0, 0, 0.14], ["Pd", "3b", 0, 0, 0.5], ["Pd", "6c", 0, 0, 0.3323], ["Pd", "18h", 0.1661, 0.8339, 0.2494]], "relaxed_in": "r²SCAN", "starting_structure": "a calculated one from the Alexandria database"}, "ground_state": {"method": "r²SCAN", "program": "our DFT code", "energy_above_hull_meV_per_atom": 0, "magnetic_order": "none"}, "notes_on_the_results": {"notes": ["The gradient at Pd1, Pd2 and Pd3 is what is left of large parts that cancel. In our repeats of gradients over 0.3 × 10²¹ V/m² that passed our other checks, our DFT code's and VASP's sizes differed by over a quarter at 3 of 36 sites of Pd and 12 of 55 of Pt.", "At Sr, Pd1, Pd2 and Pd3, a coarser mesh of k-points may change the gradient by up to a quarter, or by 0.04 × 10²¹ V/m² where it is small."]}, "run_times": {"this_property": ["Our DFT code, r²SCAN single point with electric field gradients (12 atoms, 864 k-points): 20 s on 16 vCPUs (Intel Xeon).", "Our DFT code, r²SCAN single point with electric field gradients (12 atoms, 392 k-points): 72 s on 4 vCPUs (Intel Xeon).", "Together these used 10 vCPU-minutes."]}}